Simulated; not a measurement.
{"formula": "BaCrO3", "space_group": "P6_3/mmc", "property": "magnetic moments under pressure", "method": {"name": "r²SCAN+U (U = 1 eV on Cr), from cells of slightly less and more volume with the shape and atoms relaxed, at 0 K", "program": "dft", "known_error": "In our tests of r²SCAN on three strongly magnetic metals, the net moment's fall with pressure was within 12% of the measured one in two of them, but three times too small in YFe₂, and in 29 crystals whose d ln m/d ln V was 1 or more, another meta-GGA found no magnetic order in half, and typically differed by a factor of two in the rest."}, "notes": ["The remaining notes are on the crystal's structure and ground state.", "r²SCAN+U can choose the wrong magnetic order, or give one to a crystal that really has none."], "caution": "Some of these results are doubtful; see the notes after them.", "values": {"log_moment_slope_with_log_volume": 0.82, "hydrostatic_bulk_modulus_GPa": 134}, "structure": {"cell": {"a": 5.658, "c": 9.267}, "sites": [["Ba", "2a", 0, 0, 0], ["Ba", "2c", "1/3", "2/3", 0.25], ["Cr", "4f", "1/3", "2/3", 0.6104], ["O", "6g", 0.5, 0, 0], ["O", "6h", 0.8126, 0.6252, 0.25]], "relaxed_in": "r²SCAN+U (U = 1 eV on Cr)", "starting_structure": "a calculated one from the Materials Project"}, "ground_state": {"method": "r²SCAN+U", "program": "dft", "energy_above_hull_meV_per_atom": 64, "magnetic_order": "ferromagnetic"}, "notes_on_the_results": {"notes": ["With 2% less and more volume (steps of 0.02 in ln V), and the shape and atoms relaxed, in the same magnetic order, the pressure changes by +2.80 and −2.55 GPa, which is a bulk modulus of 134 GPa. Each 1% of volume changes a by 0.36% and c by 0.29%.", "The integral of the spin density's size, which is 0.50 μB per atom, changes by −1.64% when squeezed and by +1.65% when stretched, so d ln m/d ln V is 0.82. The net moment doesn't change.", "Its elastic constants didn't settle whether the structure is mechanically stable, and these results are for it with its symmetry kept.", "The remaining notes are on the crystal's structure and ground state.", "The Cr ions lie on a symmetry axis and, by a rough count from the net moment, may have their d level partly filled. Uniform strains that split it led to no clearly lower state, but no run started from a Jahn–Teller distortion that alternates from ion to ion. So r²SCAN+U could have missed a gap that needs such a distortion, or an order of the orbitals or charges.", "The crystal comes out as a metal with its U, which suits insulators: a U favours moments, and an order of charges or orbitals that would open a gap can be missed."]}, "run_times": {"this_property": ["r²SCAN+U relaxation in a fixed cell, 5 runs (20 atoms, 486 k-points, spin-polarised): from 33 s (3 steps) to 87 s (4 steps) on 16 vCPUs, summing to 4.5 min."]}}